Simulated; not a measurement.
{"formula": "RbGe3As3", "space_group": "Pnma", "property": "point defect", "of": {"defect": "N on As's site", "site": ["As", "4c", 0.1156, 0.25, 0.4164]}, "method": {"name": "HSE06 supercell at one k-point, with the atoms held where r²SCAN+rVV10 left them after a search in PBEsol, and corrected for its size", "program": "VASP 6.6.1, with our DFT code for the band gap and the permittivities, and pydefect 0.10.1 for the correction"}, "notes": ["Charges from +2 to −2 were calculated, in a supercell of 84 atoms whose images lie 10.0 Å apart. There, at one mean-value k-point, away from Γ, VASP relaxed 20 defect structures with PBEsol, and then, with r²SCAN+rVV10, the best at each charge that the defect held. A relaxation stops, often at its first step in the second functional, once it is predicted to gain under 4 meV more in the first or 8 meV in the second, and that gain is counted. One that runs out of steps may have up to 50 meV left. The size correction (after Kumagai and Oba) uses a static permittivity of 9.3 to 14.5 by axis. Of three sites it is on the one that is lowest at a charge of 0, by 0.11 and 0.14 eV in PBEsol. Its other charges were started only there, and on another site its levels may differ.", "An electron that might trap itself beside it wasn't sought. Only the nearest neighbours are listed, so longer bonds may be left out."], "caution": "The crystal's structure or ground state is in some doubt; see the notes after the results.", "values": {"host_band_gap_eV": 1.22, "stable_charges": [0], "transition_levels": []}, "structure": {"cell": {"a": 9.999, "b": 3.823, "c": 19.118}, "sites": [["Rb", "4c", 0.2265, 0.25, 0.0424], ["Ge", "4c", 0.0181, 0.25, 0.6336], ["Ge", "4c", 0.311, 0.25, 0.342], ["Ge", "4c", 0.4117, 0.25, 0.7446], ["As", "4c", 0.0409, 0.25, 0.8663], ["As", "4c", 0.1156, 0.25, 0.4164], ["As", "4c", 0.2406, 0.25, 0.2209]], "relaxed_in": "r²SCAN+rVV10", "starting_structure": "a calculated one from the Materials Project"}, "ground_state": {"method": "r²SCAN+rVV10", "program": "our DFT code", "energy_above_hull_meV_per_atom": 0, "magnetic_order": "none"}, "notes_on_the_results": {"notes": ["VASP then ran HSE06 on two of the defect's structures and on the perfect cell, with the atoms held. Those are the states that were stable in r²SCAN or might become so, and the hybrid hasn't tested any other charge. The valence-band top is the perfect cell's highest level, moved by r²SCAN's step from its k-point to the true top, and the gap of 1.2 eV is HSE06's by our DFT code.", "The defect is neutral at every Fermi level, with no level found in the gap. No positive state was found to be stable in the gap. No negative state was found to be stable in the gap (though the crossing (0/−2) lies only 0.24 eV inside the conduction band).", "Counting from the valence-band top, the study from r²SCAN+rVV10's energies, in the same gap, has no level in the gap.", "At a charge of 0, it has 3 Ge at 1.89 to 2.03 Å, where As had 3 Ge at 2.42 to 2.52 Å, and lies 0.5 Å off the site.", "The remaining notes are on the crystal's structure and ground state.", "At its size, the gap in r²SCAN+rVV10 is typically 20 to 40% too narrow, by our tests, and can be under half the real one."], "on_the_method": {"known_error": "This sort of defect wasn't checked systematically, but donors' levels deeper than 0.1 eV were 0.3 eV from measured ones on average, and anion vacancies' 0.5 eV."}}, "run_times": {"this_property": ["Our DFT code, r²SCAN single point (28 atoms, 12 k-points): 31 s on 4 vCPUs (Intel Xeon Platinum 8488C).", "Our DFT code, r²SCAN single point (28 atoms, 72 k-points): 12 s on 16 vCPUs (AMD EPYC).", "Our DFT code, r²SCAN single point with band energies, 2 runs (28 atoms): 16 s (32 k-points, bands at 4 k-points) and 25 s (12 k-points, bands at 46 k-points) on 16 vCPUs (AMD EPYC).", "Our DFT code, r²SCAN single point with band energies, 2 runs (28 atoms, 12 k-points): 27 s (bands at 15 k-points) and 34 s (bands at 7 k-points) on 4 vCPUs (Intel Xeon 6975P-C).", "Our DFT code, HSE06 single point with band energies (28 atoms, 18 k-points, bands at 4 k-points): 6.1 min on 32 vCPUs (AMD EPYC).", "Our DFT code, r²SCAN DFPT Γ-point phonons, permittivity and Born charges with their ground state (28 atoms, 32 k-points, 216-point k-mesh for the density and further k-points of its own for the field's response): 5.0 min on 32 vCPUs (AMD EPYC).", "pydefect, finite-size charge corrections, 18 runs: 3 s each on 4 vCPUs, summing to 54 s.", "Its runs, timed or not, include those on the perfect crystal, and the semilocal search for the defect's structures."]}}